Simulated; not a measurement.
{"formula": "La3MoO7", "space_group": "P2_12_12_1", "property": "relaxed structure and formation energy", "method": {"name": "r²SCAN+U (U = 2.7 eV on Mo)", "program": "dft", "known_error": "On oxides and halides with a U in our tests, it missed measured formation enthalpies by 0.03 eV per atom and volumes by 1% on average. Its competing phases and elements may have used one too. Put on one zero, their energies agreed within 0.13 meV per atom in nine of ten, but about one magnetic run in fifty ended in another state."}, "notes": ["The hull is built from a list of measured and predicted phases of these elements, in the same method. Most of those were relaxed by a learned potential and then loosely by DFT, which in a few left the potential's cell as it was.", "The energies of the metals with a U, and of O₂, F₂ and Cl₂, each have a shift that is fitted to measured formation enthalpies.", "A label such as La1 counts that element's sites, in the structure's order.", "The formation energy is relative to double hcp La, Mo's fitted energy and O₂'s fitted energy.", "The gap in r²SCAN+U may be too narrow, but a U on Mo or W can also open a gap in a crystal that is really a metal.", "r²SCAN+U can choose the wrong magnetic order, or give one to a crystal that really has none.", "A U can give moments to a compound with one d electron that really has none, as it does the metal SrVO₃, and VO₂, whose ions really pair."], "caution": "Some of these results are doubtful; see the notes after them.", "values": {"formation_energy_eV_per_atom": -3.322, "energy_above_hull_meV_per_atom": 0, "band_gap_eV": 1.66, "gap_is_direct": false, "least_direct_gap_eV": 1.82, "density_g_per_cm3": 6.31, "volume_Å3_per_atom": 14.94, "magnetic_order": "antiferromagnetic", "kind_of_order_is_decided_in_this_method": true, "net_moment_μB_per_formula_unit": 0.0, "dimensions_of_bonding": 3, "is_polar": false, "nearest_neighbours_Å": {"Mo–O": 1.86, "La–O": 2.33}, "neighbours": {"La1": "7 O at 2.43 to 2.89 Å [1 more O at 3.49 Å]", "La2": "7 O at 2.33 to 2.62 Å [distorted LaO₇ pentagonal bipyramid]", "La3": "8 O (7 at 2.35 to 2.66 and 1 at 3.04 Å) [1 more O at 3.51 Å]", "Mo": "6 O at 1.86 to 2.14 Å [MoO₆ octahedron, uneven bonds, angles 83 to 98°]", "O1 and O2": "4 La at 2.33 to 2.47 Å", "O3": "2 Mo at 1.97 and 2.08 Å (146° apart) and 2 La at 2.62 and 2.66 Å", "O4 and O6": "1 Mo at 1.86 to 1.98 Å and 3 La (2 at 2.46 to 2.60 and 1 at 2.89 to 3.04 Å)", "O5 and O7": "1 Mo at 1.93 to 2.14 Å and 3 La at 2.42 to 2.62 Å"}, "shortest_distances_of_other_pairs_Å": {"La–Mo": 3.43, "La–La": 3.75, "Mo–Mo": 3.87}, "lowest_mixture_of_other_formulas": [{"formula": "La5Mo2O12", "space_group": "C2", "share_of_atoms": 0.576, "formation_energy_eV_per_atom": -3.273, "structure_is_by_analogy": true}, {"formula": "La2MoO6", "space_group": "I4_1/acd", "share_of_atoms": 0.273, "formation_energy_eV_per_atom": -3.151, "structure_is_from": "the Materials Project"}, {"formula": "La2O3", "space_group": "P-3m1", "share_of_atoms": 0.151, "formation_energy_eV_per_atom": -3.771, "structure_is_from": "the Materials Project"}], "energy_above_that_mixture_meV_per_atom": -7}, "structure": {"cell": {"a": 7.653, "b": 7.739, "c": 11.097}, "sites": [["La", "4a", 0.0293, 0.0093, 0.2462], ["La", "4a", 0.1918, 0.2537, 0.5198], ["La", "4a", 0.2014, 0.2446, 0.9655], ["Mo", "4a", 0.0028, 0.499, 0.7499], ["O", "4a", 0.0103, 0.7618, 0.3813], ["O", "4a", 0.0392, 0.7479, 0.118], ["O", "4a", 0.0757, 0.2555, 0.742], ["O", "4a", 0.1277, 0.5532, 0.6112], ["O", "4a", 0.1747, 0.9652, 0.6291], ["O", "4a", 0.1927, 0.5313, 0.8692], ["O", "4a", 0.2113, 0.9625, 0.8709]], "relaxed_in": "r²SCAN+U (U = 2.7 eV on Mo)", "before_relaxation": {"source": "a calculated one from the Materials Project", "space_group": "P2_12_12_1", "cell": {"a": 7.725, "b": 7.809, "c": 11.125}, "sites": [["La", "4a", 0.0284, 0.0082, 0.2462], ["La", "4a", 0.1972, 0.2532, 0.5187], ["La", "4a", 0.2064, 0.2468, 0.9673], ["Mo", "4a", 0.0011, 0.5001, 0.7494], ["O", "4a", 0.009, 0.7601, 0.381], ["O", "4a", 0.0357, 0.7475, 0.1172], ["O", "4a", 0.0784, 0.2539, 0.743], ["O", "4a", 0.1332, 0.5482, 0.6092], ["O", "4a", 0.1763, 0.9653, 0.6259], ["O", "4a", 0.1935, 0.5306, 0.8699], ["O", "4a", 0.2121, 0.9659, 0.8702]]}}, "notes_on_the_results": {"notes": ["DFT reaches this structure both by itself and after a learned potential has taken the relaxation's first steps. No distortion of lower symmetry was looked for, except any that an order of spins or orbitals brings, so the crystal may be unstable against one.", "Through its 7 O, La1 shares edges with 8 La and 1 Mo, and corners with 2 La and 1 Mo. Through its 7 O, La2 shares edges with 5 La and 2 Mo, and corners with 5 La and 2 Mo. Through its 8 O, La3 shares a face with 1 Mo, edges with 7 La and 1 Mo, and corners with 3 La and 2 Mo. Through its 6 O, Mo shares a face with 1 La, edges with 4 La, and corners with 5 La and 2 Mo (Mo–O–Mo 146°).", "Another structure of this formula, one from the Materials Project in space group Pmn2_1, lies 7 meV per atom above the crystal.", "The relaxed crystal is itself among the listed phases, one from the Materials Project, and the Materials Project or the COD lists a sample in its space group.", "Occupations of the d shells' natural orbitals, out of 1 for each spin, with U = 2.7 eV on Mo: Mo, majority 0.97, 0.41, 0.37, 0.34, 0.33 and minority 0.39, 0.36, 0.30, 0.29, 0.21.", "The electrons with a U may settle in several states, and this is the lowest that a search found in this cell.", "The band gap is indirect, from a point near k = (0.32, 0.5, 0.5) to Γ. The least direct gap lies at a point near k = (0.13, 0.22, 0.44). Here k is in the reciprocal axes of the conventional cell."]}, "run_times": {"relaxation_and_ground_state": ["The learned potential PET-MAD, first guess at the structure, which DFT may not use (44 atoms): 15 s on 4 vCPUs (AMD EPYC).", "r²SCAN+U single point, 2 runs (44 atoms, 18 k-points, spin-polarised): 56 s to 2.2 min each on 16 vCPUs.", "r²SCAN+U search for the lowest filling of the orbitals, 3 runs (44 atoms, 4 k-points, spin-polarised, light settings): 58 s to 16 min each on 4 vCPUs (AMD EPYC), summing to 27 min.", "r²SCAN+U single point, 23 runs (spin-polarised): from 17 s (44 atoms, 18 k-points, light settings) to 1.7 min (44 atoms, 72 k-points) on 16 vCPUs, summing to 14 min.", "r²SCAN+U single point (44 atoms, 18 k-points, light settings): 35 s on 4 vCPUs (AMD EPYC).", "r²SCAN+U relaxation, 3 runs (44 atoms, spin-polarised): from 36 s (8 k-points, 8 steps) to 2.5 min (36 k-points, 9 steps) on 16 vCPUs (AMD EPYC), summing to 5.4 min.", "r²SCAN+U single point with band energies, 2 runs (44 atoms, 72 k-points, spin-polarised): 2.8 min (bands at 67 k-points) and 3.0 min (bands at 32 k-points) on 16 vCPUs.", "Together these used 9.4 vCPU-hours."]}}